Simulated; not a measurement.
{"formula": "Mg4P6N12S", "space_group": "I-43m", "property": "point defect", "of": {"defect": "N on S's site"}, "method": {"name": "HSE06 supercell at one k-point, with the atoms held where r²SCAN left them after a search in PBEsol, and corrected for its size", "program": "VASP 6.6.1, with our DFT code for the band gap and the permittivities, and pydefect 0.10.1 for the correction", "known_error": "This sort of defect wasn't checked systematically, but donors' levels deeper than 0.1 eV were 0.3 eV from measured ones on average, and anion vacancies' 0.5 eV."}, "notes": ["Only the nearest neighbours are listed, so longer bonds may be left out.", "The remaining notes are on the crystal's structure and ground state.", "The gap in r²SCAN is typically 20 to 30% too narrow, by our tests."], "caution": "Some of these results are doubtful; see the notes after them.", "values": {"host_band_gap_eV": 6.35, "stable_charges": [0, -1], "transition_levels": [{"charges": "0/-1", "above_valence_band_eV": 1.82, "below_conduction_band_eV": 4.53}]}, "structure": {"cell": {"a": 8.285}, "sites": [["Mg", "8c", 0.1713, 0.1713, 0.1713], ["P", "12d", 0.25, 0.5, 0], ["N", "24g", 0.1428, 0.1428, 0.4173], ["S", "2a", 0, 0, 0]], "relaxed_in": "r²SCAN", "starting_structure": "a measured one from the Crystallography Open Database"}, "ground_state": {"method": "r²SCAN", "program": "our DFT code", "energy_above_hull_meV_per_atom": 0, "magnetic_order": "none"}, "notes_on_the_results": {"notes": ["Charges from +3 to −1 were calculated, in a supercell of 92 atoms whose images lie 11.7 Å apart. There, at one mean-value k-point, away from Γ, VASP relaxed 18 defect structures with PBEsol, and then, with r²SCAN, the best at each charge that the defect held. A relaxation stops, often at its first step in the second functional, once it is predicted to gain under 4 meV more in the first or 8 meV in the second, and that gain is counted. One that runs out of steps may have up to 50 meV left. The size correction (after Kumagai and Oba) uses a static permittivity of 7.4.", "VASP then ran HSE06 on two of the defect's structures and on the perfect cell, with the atoms held. Those are the states that were stable in r²SCAN or might become so, and the hybrid hasn't tested any other charge. The valence-band top is the perfect cell's highest level, moved by r²SCAN's step from its k-point to the true top, and the gap of 6.4 eV is HSE06's by our DFT code.", "As the Fermi level rises through the gap, the defect's charge goes from 0 to −1. (0/−1) lies 1.82 eV above the valence-band top and 4.53 eV below the conduction-band bottom. No positive state was found to be stable in the gap.", "Counting from the valence-band top, the study from r²SCAN's energies, in the same gap, has (0/−1) at 1.78 eV.", "At a charge of −1, it has 4 Mg at 2.10 Å, where S had 4 Mg at 2.46 Å. At a charge of 0, with one unpaired electron and 92% of the atoms' spin on one N, it has 4 Mg at 2.20 to 2.60 Å, where S had 4 Mg at 2.46 Å.", "HSE06 often makes so wide a gap too narrow, by a few tenths of an eV or, in the widest, by over 2 eV, so levels may lie further from one edge or both than is given, and one just inside the true gap may be missed."]}, "run_times": {"this_property": ["Our DFT code, r²SCAN single point (23 atoms, 32 k-points): 11 s on 4 vCPUs (AMD EPYC).", "Our DFT code, HSE06 single point with band energies (23 atoms, 3×3×3 k-mesh, bands at 2 k-points): 33 s on 16 vCPUs (AMD EPYC).", "Our DFT code, r²SCAN single point with band energies (23 atoms, 4×4×4 k-mesh, bands at 4 k-points): 13 s on 4 vCPUs (AMD EPYC).", "Our DFT code, r²SCAN DFPT Γ-point phonons, permittivity and Born charges with their ground state (23 atoms, 32 k-points, further k-points of its own for the field's response): 92 s on 16 vCPUs (Intel Xeon).", "pydefect, finite-size charge corrections, 21 runs: 2 to 3 s each on 4 vCPUs, summing to 51 s.", "Its runs, timed or not, include those on the perfect crystal, and the semilocal search for the defect's structures."]}}